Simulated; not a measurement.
{"formula": "EuNi2Ga3", "space_group": "Cmcm", "property": "plasma frequency and Fermi velocity", "method": {"name": "r²SCAN", "program": "The DFT code and BoltzTraP2 26.3.1", "known_error": "In our tests on 28 metals, its plasma frequencies missed the measured ones by 13% in the median and were mostly too high, most of all in the magnets Fe and FeSn, at 1.7 and 2.6 times the measured."}, "notes": ["BoltzTraP2 interpolated the bands from 11934 irreducible k-points. The sums over the Fermi surface are at 300 K, without spin–orbit coupling. The plasma frequency is Drude's, unscreened. All electrons are taken to have one mean free path λ, which isn't calculated. Correlations that make electrons heavier are left out.", "These are the figures of the magnetic order that is given, and can change much with that order.", "The remaining notes are on the crystal's structure and ground state.", "r²SCAN puts Eu's filled 4f levels too high, which narrows the gap of a compound of divalent Eu or closes it, and its volume can be 5% too small.", "r²SCAN can choose the wrong magnetic order in a metal."], "values": {"plasma_frequency_eV": 2.85, "rms_fermi_velocity_1e5_m_per_s": 2.93, "resistivity_times_mean_free_path_1e-16_ohm_m2": 19.2, "lowest_plasma_frequency_eV": 2.66, "highest_plasma_frequency_eV": 3.05, "resistivity_times_mean_free_path_along_best_axis_1e-16_ohm_m2": 17.1, "resistivity_times_mean_free_path_along_worst_axis_1e-16_ohm_m2": 23.5}, "structure": {"cell": {"a": 10.007, "b": 7.738, "c": 5.094}, "sites": [["Eu", "4c", 0, 0.1555, 0.25], ["Ni", "8e", 0.2965, 0, 0], ["Ga", "4c", 0, 0.5612, 0.25], ["Ga", "8g", 0.193, 0.779, 0.25]], "relaxed_in": "r²SCAN", "starting_structure": "a calculated one from the Materials Project"}, "ground_state": {"method": "r²SCAN", "program": "dft", "energy_above_hull_meV_per_atom": 0, "magnetic_order": "antiferromagnetic"}, "notes_on_the_results": {"notes": ["The plasma frequency is 3.05 eV along b, 2.83 along c and 2.66 along a, with a root mean square of 2.85. On their own k-mesh, these sums have 0.59 states per eV and atom at the Fermi level.", "The resistivity times λ is 17.1 × 10⁻¹⁶ Ω m² along b, 18.2 along c and 23.5 along a, with a harmonic mean of 19.2."]}, "run_times": {"this_property": ["r²SCAN single point with band energies, 79 runs (24 atoms, 240 k-points, spin-polarised): from 79 s (bands at 45 k-points) to 4.9 min (bands at 298 k-points) on 16 vCPUs (AMD EPYC), summing to 3.0 h.", "BoltzTraP2, band interpolation and Boltzmann transport, 5 runs (24 atoms, 48 bands): from 6 s (45 irreducible k-points) to 27 s (1,638 irreducible k-points) on 4 vCPUs (Intel Xeon), summing to 56 s.", "BoltzTraP2, band interpolation and Boltzmann transport, 2 runs (24 atoms, 48 bands): 1.8 min (4,414 irreducible k-points) and 11 min (11,934 irreducible k-points) on 32 vCPUs.", "Together these used 55 vCPU-hours."]}}